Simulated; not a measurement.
{"formula": "RbCl", "space_group": "Fm-3m", "property": "an insulator's gap by self-consistent GW, the same whatever the starting functional", "method": {"name": "QSGW, starting from the crystal as relaxed in r²SCAN+rVV10", "program": "VASP 6.6.1; our DFT code", "as_run": ["QSGW, by VASP on top of our DFT code's G₀W₀, on the structure that r²SCAN+rVV10 relaxed in our DFT code, without spin–orbit coupling or phonons. Starting from HSE06, the levels and orbitals are iterated in both G and the screening."], "by_quantity": ["band gap, least direct gap: QSGW"], "in_general": "Quasiparticle self-consistent GW iterates the levels and orbitals until they reproduce themselves, so it doesn't depend on the starting functional. Its screening lacks the attraction between electrons and holes and is too weak, so its gaps were 0.55 eV wider than measured ones on average over 154 crystals (Großmann and colleagues, 2025). Spin–orbit coupling and phonons, which both narrow gaps, are left out. Our DFT code calculates the first step and VASP the further cycles. Our own scripts extrapolate the first step in plane waves and k-points, add the cycles' change, corrected for their coarse mesh, and interpolate onto denser bands."}, "notes": ["QSGW, by VASP on top of our DFT code's G₀W₀, on the structure that r²SCAN+rVV10 relaxed in our DFT code, without spin–orbit coupling or phonons. Starting from HSE06, the levels and orbitals are iterated in both G and the screening."], "caution": "Some of these results are doubtful; see the notes after them.", "values": {"band_gap_by_QSGW_in_eV": 9.6, "least_direct_gap_by_QSGW_in_eV": 9.6}, "structure": {"cell": {"a": 6.547}, "sites": [["Rb", "4a", 0, 0, 0], ["Cl", "4b", 0.5, 0.5, 0.5]], "relaxed_in": "r²SCAN+rVV10", "starting_structure": "a measured one from the Crystallography Open Database"}, "notes_on_the_results": {"notes": ["Band gap by QSGW: 9.60 eV, direct, at Γ. Other k-points, in another valley or along a flat band, lie so near an edge in energy that whether the gap is direct is too close to tell.", "Between the two edge states HSE06 gives a gap of 6.35 eV, one step of GW from it gives 8.57 and QSGW gives 9.60."], "on_the_method": {"caveats": ["The numerical error is about ±0.11 eV, its largest part from the cycles' k-mesh."], "uncertainty_of_the_calculation": {"band gap": "0.11 eV"}}}, "run_times": {"this_calculation": ["Our DFT code, G₀W₀@HSE06 quasiparticle energies with their ground state, 2 runs (2 atoms, 167 bands, 100 eV screening cutoff): 15 s (3×3×3 k-mesh) and 30 s (4×4×4 k-mesh) on 4 vCPUs (Intel Xeon).", "Our DFT code, G₀W₀@r²SCAN quasiparticle energies with their ground state, 4 runs (2 atoms, 2×2×2 k-mesh): from 5 s (167 bands, 100 eV screening cutoff) to 4.6 min (1,283 bands, 400 eV screening cutoff) on 4 vCPUs (Intel Xeon), summing to 5.2 min.", "Our DFT code, r²SCAN+rVV10 single point with band energies (2 atoms, 5×5×5 k-mesh, bands at 7 k-points): 2 s on 4 vCPUs (AMD EPYC)."]}}